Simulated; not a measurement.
{"material": "amorphous C₅₇B₃₅Si₈ at 2.946 g/cm³", "nominal_atomic_percent": {"B": 35.0, "C": 57.0, "Si": 8.0}, "how_its_cells_were_made": "Learned potentials (NEPs) cooled 6 melts of about 100 atoms (starting temperature 4200 to 4700 K) at 9.4 to 150 K/ps, at the stated density. Of several coolings of each, the amorphous one of lowest energy was annealed by the learned potential PET-MAD. The amorphous ones were 3 from NEP89 and 3 from the NEP fitted to PBEsol. VASP, in r²SCAN+rVV10 without spin, then relaxed each glass's atoms at 0 K. Springs hindered gas molecules from forming while it was hot. The density is an input. So fast a quench leaves far more dangling bonds than a real film has, and the composition may really crystallise or unmix.", "cells": 6, "density": {"method": "It's an input.", "g_per_cm3": 2.95}, "pressure": {"method": "The static pressure at that density, in r²SCAN+rVV10 by our DFT code.", "known_error": "It was within 1.5 GPa of VASP's in 19 films. It depends on the quench, and isn't a prediction of a deposited film's stress.", "caution": "Some of these results are doubtful; see the notes after them.", "gpa": 14.3, "notes_on_the_results": {"caution": ["At this density the quenched network is strongly compressed, so the values below aren't those of a film that is free of stress."]}}, "thermal_conductivity": {"method": "Calculated by the harmonic theory of Allen and Feldman, in r²SCAN+rVV10 without spin, by our plane-wave PAW DFT code. That relaxed each cell's atoms again at its volume, to 0.003 eV/Å, and found its force constants by perturbation theory, at 500 eV and the k-point (¼, ¼, ¼). They were interpolated to 4×4×4 wavevectors, with the long-ranged forces of the Born charges. Those forces are left out in cells 2, 3 and 6, where the filled and empty levels at that k-point, which may be a defect's, lie within 0.5 eV, and the levels there are smeared by 0.05 eV. A mode's diffusivity sums its couplings to the others by the heat flux, and we gave that sum's delta function a Gaussian's standard deviation of 2.4 to 2.5 meV, which is four spacings of the lower half of the modes. The modes have Bose–Einstein statistics, and the structure is frozen at every temperature. Anharmonicity, the long free paths of sound waves, any electrons' heat and a film's interfaces are left out.", "known_error": "It failed its check, and can read far too low. For 17 films of silicon nitride, silicon and carbon at room temperature, it gave a median 0.7 of the measured value, and 0.4 to 1.0 for eight in ten. It told them apart no better than one constant does. Hydrogenated silicon came out at a third of the measured value, and a bulk diamond-like carbon at under a tenth. Three carbon films read 0.8 to 1.5 at room temperature, and 0.4 to 0.9 at 100 K.", "numerical_tests": "In tests on ten networks' cells, more k-points moved the value at 300 K by 1% or less, and the Born charges' forces by up to 3%. Twice the atoms raised silicon's by 11%. VASP's force constants, with our own sum, agreed within about 1% in one cell.", "cautions": ["Some of these results are doubtful; see the notes after them."], "at_300_k_w_per_m_k": 1.75, "its_standard_error_over_the_cells": 0.02, "by_cell_at_300_k_w_per_m_k": {"1": 1.67, "2": 1.74, "3": 1.78, "4": 1.79, "5": 1.75, "6": 1.78}, "thermal_diffusivity_at_300_k_mm2_per_s": 0.724, "by_temperature_w_per_m_k": {"100 K": 0.465, "150 K": 0.848, "200 K": 1.21, "250 K": 1.51, "300 K": 1.75, "400 K": 2.1, "500 K": 2.31, "600 K": 2.45}, "notes_on_the_results": {"cautions": ["In cells 1, 2, 3 and 4, halving or doubling the Gaussian changes the value at 300 K by 10 to 12%.", "In every cell, halving or doubling the Gaussian changes the value at 100 K by 25 to 37%."]}}, "minimum_thermal_conductivity": {"method": "Cahill and Pohl's formula, for comparison, with the speeds of sound from Voigt's averages of VASP's r²SCAN+rVV10 elastic constants. For those a learned potential proposed how the ions follow a strain.", "known_error": "For 17 films, the value at 300 K was a median 0.75 of the measured one, and 0.55 to 1.5 for eight in ten. It told them apart no better than one constant does.", "longitudinal_and_transverse_speeds_km_per_s": [13.4, 7.78], "at_300_k_w_per_m_k": 1.9, "at_high_temperature_w_per_m_k": 4.3}, "thermodynamics": {"method": "Our harmonic sums over the same r²SCAN+rVV10 modes of our DFT code, at constant volume.", "known_error": "They weren't checked against measurements. They leave out anharmonicity, expansion, the glass transition and the configurational entropy.", "heat_capacity_j_per_g_k": {"100 K": 0.118, "150 K": 0.28, "200 K": 0.465, "250 K": 0.649, "300 K": 0.821, "400 K": 1.11, "500 K": 1.31, "600 K": 1.46}, "vibrational_entropy_at_300_k_j_per_k_and_mole_of_atoms": 6.24, "zero_point_energy_mev_per_atom": 140.0}, "vibrations": {"method": "Our sums over the same harmonic r²SCAN+rVV10 modes and Allen–Feldman diffusivities of our DFT code, with the cells pooled. A participation ratio is 1 where all atoms share a mode's energy equally.", "known_error": "They weren't checked against measurements. In four cells of various glasses, VASP's wavenumbers agreed within about 5 cm⁻¹ (root mean square). So small a cell describes the lowest band poorly, and overstates a localised mode's participation ratio.", "columns": ["per cent of the modes", "their mean diffusivity in mm²/s", "per cent of the conductivity at 300 K", "their mean participation ratio at Γ", "per cent of the infrared intensity at Γ, by the Born charges of cells 1, 4 and 5"], "by_wavenumber_per_cm": {"0 to 100": [0.2, 4.947, 2.8, 0.04, 0.2], "100 to 200": [2.2, 2.158, 15.0, 0.21, 1.1], "200 to 300": [5.8, 1.015, 16.9, 0.35, 2.9], "300 to 400": [8.3, 0.811, 17.3, 0.39, 4.1], "400 to 500": [9.4, 0.724, 15.3, 0.46, 4.8], "500 to 600": [10.4, 0.652, 12.8, 0.47, 6.1], "600 to 700": [10.0, 0.562, 8.7, 0.49, 7.0], "700 to 800": [9.2, 0.453, 5.2, 0.45, 6.8], "800 to 900": [8.8, 0.35, 2.9, 0.39, 9.3], "900 to 1000": [8.6, 0.263, 1.7, 0.35, 10.9], "1000 to 1100": [8.9, 0.19, 0.9, 0.31, 12.5], "1100 to 1200": [8.0, 0.11, 0.4, 0.23, 13.1], "1200 to 1300": [6.5, 0.063, 0.1, 0.15, 11.6], "1300 to 1400": [2.6, 0.025, 0.0, 0.06, 6.2], "1400 to 1500": [0.7, 0.007, 0.0, 0.03, 2.5], "1500 to 1600": [0.3, 0.001, 0.0, 0.02, 1.0], "1600 to 1700": [0.1, 0.0, 0.0, 0.02, 0.0]}}, "dielectric_response": {"method": "Perturbation theory in r²SCAN+rVV10 by our DFT code, on a shifted 2×2×2 mesh, with the ions' part from the harmonic modes at Γ. One soft mode can dominate that part in a cell, so these are medians over cells 1, 4 and 5.", "known_error": "These weren't checked against measurements, and defect levels in a quenched cell's gap can inflate them. In 16 cells the electronic constant was a median 7% above that of a method in VASP, and the static one 11%. In cell 5, the program warned that the k-points may be too few for this response.", "electronic_dielectric_constant": 14.4, "static_dielectric_constant": 22.1, "mean_born_charges_e": {"B": 1.17, "C": -1.11, "Si": 2.78}}, "run_times": ["r²SCAN+rVV10 relaxation, perturbation theory with a field and Allen–Feldman sums in our DFT code, 3 runs (98 to 102 atoms): 360 to 394 s each on 16 vCPUs (AMD EPYC).", "r²SCAN+rVV10 relaxation, perturbation theory and Allen–Feldman sums in our DFT code, 3 runs (98 to 102 atoms): 272 to 336 s each on 16 vCPUs (AMD EPYC)."]}